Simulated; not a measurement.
{"formula": "Cu2InGaS4", "space_group": "I-42m", "property": "electronic permittivity and Born charges", "method": {"name": "HSE06 perturbation theory, with the ions held, on the structure from r²SCAN", "program": "dft", "known_error": "In our tests of HSE06 on 19 crystals without moments, the electronic permittivity was typically 2% from the measured one, and at worst 35% too low."}, "notes": ["The structure's stability wasn't tested in HSE06.", "The remaining notes are on the crystal's structure and ground state.", "r²SCAN puts Cu's and Ag's filled d levels too high, so such a compound's gap is typically 0.6 to 1.1 eV too narrow, and can close."], "caution": "Some of these results are doubtful; see the notes after them.", "structure": {"cell": {"a": 5.427, "c": 10.775}, "sites": [["Cu", "4d", 0, 0.5, 0.25], ["In", "2a", 0, 0, 0], ["Ga", "2b", 0, 0, 0.5], ["S", "8i", 0.2346, 0.2346, 0.3672]], "relaxed_in": "r²SCAN", "starting_structure": "a calculated one from the Alexandria database"}, "values": {"electronic_permittivity": null, "refractive_index": null, "principal_refractive_indices": null, "birefringence": null, "reflectance_below_the_gap": null, "electronic_polarisability_Å3_per_formula_unit": null, "electronic_permittivity_tensor": null, "born_charges_e": null}, "ground_state": {"method": "r²SCAN", "program": "dft", "energy_above_hull_meV_per_atom": 3, "magnetic_order": "none"}, "notes_on_the_results": {"notes": ["The field's first k-mesh was too coarse, so HSE06's response is from a finer one.", "The numbers that follow are only as calculated, and are too unsure to count as results. The response to a field didn't converge with the k-points of our usual mesh, nor with those of a finer one.", "Electronic permittivity ε∞, with the ions held: 6.44 in the plane of a and b and 6.60 along c, with a mean of 6.49. Well below the gap and above the vibrations, the mean gives a refractive index of 2.548, and the birefringence is 0.032, with the higher index for a field along c.", "Born charges in e, as means over directions: Cu +0.78, In +2.96 (principal values +2.61, +3.14 and +3.14), Ga +2.71, S −1.81 (principal values −2.55, −1.66 and −1.21).", "Where the gap without exact exchange is narrow or closed, as it is here, HSE06's electronic permittivity can be far off."]}, "run_times": {"this_property": ["HSE06 single point (8 atoms, 75 k-points): 21 s on 16 vCPUs (AMD EPYC).", "HSE06 DFPT permittivity and Born charges with their ground state (8 atoms, 75 k-points): 13 min on 16 vCPUs (AMD EPYC).", "HSE06 DFPT permittivity and Born charges with their ground state (8 atoms, 245 k-points): 65 min on 32 vCPUs (AMD EPYC).", "Together these used 38 vCPU-hours."]}}